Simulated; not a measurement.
{"formula": "CoFeF6", "space_group": "P-1", "property": "relaxed structure and formation energy", "method": {"name": "r²SCAN+U (U = 2.3 eV on Co and 2.5 eV on Fe)", "program": "dft", "known_error": "On oxides and halides with a U in our tests, it missed measured formation enthalpies by 0.03 eV per atom and volumes by 1% on average. Its competing phases and elements may have used one too. Put on one zero, their energies agreed within 0.13 meV per atom in nine of ten, but about one magnetic run in fifty ended in another state."}, "notes": ["The hull is built from a list of measured and predicted phases of these elements, in the same method. Most of those were relaxed by a learned potential and then loosely by DFT, which in a few left the potential's cell as it was.", "The energies of the metals with a U, and of O₂, F₂ and Cl₂, each have a shift that is fitted to measured formation enthalpies.", "In our tests on fluorides of Cr and Co, the method favoured the metal's higher valence by about 0.2 eV per metal atom, which bears on the energy above the hull.", "A label such as F1 counts that element's sites, in the structure's order.", "The formation energy is relative to Co's fitted energy, Fe's fitted energy and F₂'s fitted energy.", "In our tests on five chlorides and bromides, the gap in r²SCAN with a U was up to 1.5 eV too narrow. We have tested no fluoride, whose gap may be several eV too narrow.", "r²SCAN+U can choose the wrong magnetic order, or give one to a crystal that really has none.", "With a U, an order of the d orbitals can distort a crystal far more than it really does."], "caution": "Some of these results are doubtful; see the notes after them.", "values": {"formation_energy_eV_per_atom": -2.382, "energy_above_hull_meV_per_atom": 2, "band_gap_eV": 2.28, "gap_is_direct": false, "least_direct_gap_eV": 2.32, "density_g_per_cm3": 3.84, "volume_Å3_per_atom": 12.35, "magnetic_order": "ferrimagnetic", "kind_of_order_is_decided_in_this_method": true, "net_moment_μB_per_formula_unit": 1.0, "dimensions_of_bonding": 3, "is_polar": false, "nearest_neighbours_Å": {"Co–F": 1.9, "Fe–F": 1.92}, "neighbours": {"Co": "6 F (4 at 1.90 and 2 at 1.93 Å) [CoF₆ octahedron]", "Fe": "6 F (2 at 1.92 and 4 at 1.94 Å) [FeF₆ octahedron]", "F1": "1 Co at 1.90 Å and 1 Fe at 1.94 Å (Co–F–Fe 146°)", "F2": "1 Co at 1.90 Å and 1 Fe at 1.94 Å (Co–F–Fe 147°)", "F3": "1 Fe at 1.92 Å and 1 Co at 1.93 Å (Fe–F–Co 146°)"}, "shortest_distances_of_other_pairs_Å": {"Co–Fe": 3.67}, "lowest_mixture_of_other_formulas": [{"formula": "CoF3", "space_group": "C2/c", "share_of_atoms": 0.5, "formation_energy_eV_per_atom": -2.131}, {"formula": "FeF3", "space_group": "R-3c", "share_of_atoms": 0.5, "formation_energy_eV_per_atom": -2.638, "structure_is_from": "the Materials Project"}], "energy_above_that_mixture_meV_per_atom": 2}, "structure": {"cell": {"a": 5.015, "b": 5.047, "c": 5.318, "alpha": 62.34, "beta": 62.09, "gamma": 60.72}, "sites": [["Co", "1a", 0, 0, 0], ["Fe", "1h", 0.5, 0.5, 0.5], ["F", "2i", 0.1357, 0.3572, 0.7534], ["F", "2i", 0.2448, 0.8586, 0.2522], ["F", "2i", 0.3641, 0.7505, 0.7486]], "relaxed_in": "r²SCAN+U (U = 2.3 eV on Co and 2.5 eV on Fe)", "before_relaxation": {"source": "a calculated one from the Open Quantum Materials Database", "space_group": "R-3", "cell": {"a": 4.66, "c": 12.906}, "sites": [["Co", "3a", 0, 0, 0], ["Fe", "3b", 0, 0, 0.5], ["F", "18f", 0.0001, 0.3211, 0.0816]]}}, "notes_on_the_results": {"notes": ["DFT reaches this structure both by itself and after a learned potential has taken the relaxation's first steps. No distortion of lower symmetry was looked for, except any that an order of spins or orbitals brings, so the crystal may be unstable against one.", "The crystal's relaxation began in space group R-3 with 8 atoms in the primitive cell, and didn't keep that symmetry.", "Through its 6 F, Co shares corners with 6 Fe. Through its 6 F, Fe shares corners with 6 Co.", "No other structure of this formula was found to lie lower.", "Occupations of the d shells' natural orbitals, out of 1 for each spin, with U = 2.3 eV on Co and 2.5 eV on Fe: Co, majority 1.00, 0.99 × 4 and minority 1.00, 0.27, 0.23, 0.11, 0.10; Fe, majority 0.99 × 3, 0.98 × 2 and minority 0.21, 0.19, 0.08 × 3.", "The electrons with a U may settle in several states, and this is the lowest that a search found in this cell. The orbitals with a U have less symmetry than the starting structure, and the atoms were free to follow.", "The band gap is indirect, from Γ to the zone-boundary point k = (0.5, 0.5, 0.5). Both edges of the gap belong to the majority spin. The least direct gap within one spin lies at the zone-boundary point k = (0.5, 0.5, 0). Here k is in the reciprocal axes of the conventional cell."]}, "run_times": {"relaxation_and_ground_state": ["The learned potential PET-OMat, first guess at the structure, which DFT may not use (8 atoms): 10 s on 4 vCPUs (AMD EPYC).", "r²SCAN+U single point, 2 runs (8 atoms, spin-polarised): 17 s (98 k-points) and 19 s (5×5×5 k-mesh) on 4 vCPUs (AMD EPYC).", "r²SCAN+U search for the lowest filling of the orbitals, 5 runs (8 atoms, spin-polarised, light settings): from 12 s (3×3×3 k-mesh) to 3.4 min (50 k-points) on 4 vCPUs (AMD EPYC), summing to 8.1 min.", "r²SCAN+U single point, 30 runs (8 atoms): from 9 s (60 k-points, spin-polarised, light settings) to 38 s (5×5×5 k-mesh, spin-polarised) on 4 vCPUs (AMD EPYC), summing to 11 min.", "r²SCAN+U single point, 13 runs (16 atoms, spin-polarised, light settings): from 8 s (72 k-points) to 27 s (216 k-points) on 16 vCPUs (AMD EPYC), summing to 3.2 min.", "r²SCAN+U relaxation, 3 runs (8 atoms, spin-polarised): from 26 s (81 k-points, 7 steps) to 43 s (5×5×5 k-mesh, 9 steps) on 4 vCPUs (AMD EPYC), summing to 1.8 min.", "r²SCAN+U relaxation, 8 runs (8 atoms, spin-polarised): from 9 s (4×4×4 k-mesh, 5 steps) to 55 s (5×5×5 k-mesh, 11 steps) on 16 vCPUs (AMD EPYC), summing to 3.3 min.", "r²SCAN+U single point with band energies, 2 runs (8 atoms, 448 k-points, spin-polarised): 19 s (bands at 51 k-points) and 25 s (bands at 261 k-points) on 16 vCPUs (AMD EPYC).", "Together these used 3.4 vCPU-hours."]}}